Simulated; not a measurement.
{"formula": "ZrOs2", "space_group": "P6_3/mmc", "property": "electric field gradients and quadrupole couplings", "method": {"name": "r²SCAN", "program": "dft", "known_error": "These runs use's own PAW data, which differ from the ground state's."}, "notes": ["The gradients are for atoms at rest. Vzz is the tensor's principal value of largest size. A coupling is the size of eQVzz/h, for the isotope's tabulated quadrupole moment Q (Stone, IAEA, INDC(NDS)-0833, 2021). A site's number counts its element's sites in the structure's order.", "Spin–orbit coupling is left out, which can move the gradients at and beside Os. In our tests it moved some heavy elements' by next to nothing, and Bi's in Bi₂Se₃ by over half."], "caution": "Some of these results are doubtful; see the notes after them.", "structure": {"cell": {"a": 5.197, "c": 8.585}, "sites": [["Zr", "4f", "1/3", "2/3", 0.0672], ["Os", "2a", 0, 0, 0], ["Os", "6h", 0.8277, 0.6554, 0.25]], "relaxed_in": "r²SCAN", "starting_structure": "a measured one from the Crystallography Open Database"}, "values": {"sites": {"Zr": {"Vzz_1e21_V_per_m2": 0.12, "asymmetry": 0.0, "isotope": "91Zr", "quadrupole_coupling_size_MHz": 0.491, "highest_NQR_line_MHz": 0.147}, "Os1": {"Vzz_1e21_V_per_m2": -22.0, "asymmetry": 0.0, "Vzz_axis": "along c", "isotope": "189Os", "quadrupole_coupling_size_MHz": 457, "highest_NQR_line_MHz": 229}, "Os2": {"Vzz_1e21_V_per_m2": -19.4, "asymmetry": 0.09, "Vzz_axis": "at right angles to c", "isotope": "189Os", "quadrupole_coupling_size_MHz": 403, "highest_NQR_line_MHz": 202}}}, "ground_state": {"method": "r²SCAN", "program": "dft", "energy_above_hull_meV_per_atom": 0, "magnetic_order": "none"}, "notes_on_the_results": {"notes": ["By Löwdin's projections in the DFT code, Os1's d orbitals hold 6.97 electrons, and dxy + dx²−y² − (dxz + dyz)/2 − dz² is +0.12, with z along the axis of Vzz; Os2's d orbitals hold 6.93 electrons, and dxy + dx²−y² − (dxz + dyz)/2 − dz² is +0.12, with z along the axis of Vzz. These counts move charge from anions to cations, so they compare only between sites with like neighbours, and to about 0.03 electron. A positive imbalance makes Vzz more positive, but uneven p orbitals, which aren't counted, often outweigh it.", "At Zr, a coarser mesh of k-points may change the gradient by up to a quarter, or by 0.04 × 10²¹ V/m² where it is small.", "We haven't compared a gradient at Os1 and Os2 with measurement, so the known error doesn't cover it.", "The remaining notes are on the crystal's structure and ground state.", "Learned potentials relaxed some other structures of this formula and put them higher, and DFT didn't calculate them, so one may still be lower."]}, "run_times": {"this_property": ["r²SCAN single point with electric field gradients (12 atoms, 1,152 k-points): 50 s on 4 vCPUs (Intel Xeon).", "r²SCAN single point with electric field gradients on a coarser k-mesh as a check (12 atoms, 600 k-points): 47 s on 4 vCPUs (Intel Xeon).", "r²SCAN single point (12 atoms, 600 k-points): 23 s on 4 vCPUs (AMD EPYC).", "Together these used 8.0 vCPU-minutes."]}}